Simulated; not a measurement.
{"material": "amorphous SiO₂/largely crystalline HfO₂ with an oxide layer of 75% Na and 25% Sn", "family": "dipole layers between amorphous silica and largely crystalline hafnia", "design": {"dopant": "Sn", "codopant": "Na", "share": 75}, "added_cations_1e14_per_cm2": {"Na": 5.44, "Sn": 1.81}, "method": "Learned potentials made this structure. NEP89 quenched the two films, and PET-MAD relaxed them, and then, with every mass set to 25 u, melted the middle of the stack at 5000 K, held it at 3200 K for 4.5 ps, cooled it to 1400 K in 9 ps and then to 100 K, and relaxed it. r²SCAN at 500 eV (PAW, Γ point, dipole correction) then relaxed it for up to 12 steps, towards 0.12 eV/Å. Atoms tagged 0 stayed where the potentials put them, and those tagged 2 moved as one body. The undoped stacks' and crystalline oxides' values were calculated beforehand in the DFT code, with the same PAW files. A threshold shift is the vacuum step of a blank, which is the same stack with a layer of HfO₂, less this stack's.", "check_against_measurements": "This method missed its check: for six elements, differences between mean shifts were 0.32 V off, where 0.25 was allowed and predicting no change gives 0.44. That supports a large change's direction, and not its size. The other quantities are unchecked. No measured shift was compared for Na. No measured shift was compared for Sn.", "limits": "There is no silicon channel, gate metal or fixed charge, and the layer was put at the interface by hand. The potentials have no explicit long-range electrostatics. PET-MAD's energies favour large dipoles more than r²SCAN's do, so it probably exaggerates differences between layers. The slab's free faces can set its gap. The melt's height is fixed by an assumed volume for each oxide, which the added thickness mostly repeats.", "note": "This is one small glass. Its step scatters from glass to glass by 0.6 to 1.2 V, depending on the layer, so only the mean of many is a prediction. A state's shares are as the DFT code divides it among the atoms, and another division would give other shares.", "zero_of_the_shifts": "The blank only adds HfO₂ to HfO₂, which should shift nothing, yet its vacuum step lies 0.26 ± 0.05 V from that of the stack with no layer, for an unknown cause. So the zero of these shifts is unsure by about that much, and those from the blank were mostly more negative than the measured ones.", "threshold_shift_of_all_cells_V": {"mean": -1.238, "standard_error": 0.077, "cells": 121, "mean_from_the_stack_with_no_layer": -0.966}, "r2SCAN": {"vacuum_step_hafnia_less_silica_eV": -0.501, "slab_gap_eV": 3.787, "highest_filled_state_shares": {"O": 0.95, "Si": 0.0, "Hf": 0.04, "Na": 0.0, "Sn": 0.0}, "lowest_empty_state_shares": {"O": 0.54, "Si": 0.03, "Hf": 0.15, "Na": 0.05, "Sn": 0.24}, "threshold_shift_V": -1.023, "largest_force_left_eV_per_angstrom": 0.048, "dopants": {"Na": {"effective_coordination_number": 4.1, "oxygen_bond_angstrom": 2.376, "share_of_its_oxygens_on_Si": 0.48, "share_of_its_oxygens_on_Hf": 0.76}, "Sn": {"effective_coordination_number": 4.75, "oxygen_bond_angstrom": 2.008, "share_of_its_oxygens_on_Si": 0.5, "share_of_its_oxygens_on_Hf": 0.6}}, "Si_O_Si_bridges": 42, "oxygens_on_one_Si": 12, "O_O_bonds": 0}, "structure_from_the_learned_potentials": {"cell_angstrom": [10.5, 10.5, 28.0], "elements": "O Si Si O O O Si O O O O Si O Si Si O Si Si O O O Si Si O O O O O O O O O Si O O O Si Si O O O Si O O O O Si O Si O Si O O O O Si O O Si Si O O Si Si O O Si O Si O O O Hf O O Hf O O Hf O O O Hf Hf Hf O O Hf O O Hf O O Hf O O O Hf O O O O O O Hf Hf O O O O O O O O O O O Hf Hf O O O O O O Hf Hf O O Hf O O Hf Hf Hf O O O O Hf O Hf Hf Hf O O O O Na Na Sn O O Na Na Sn O Na Na", "tags": "110111100111101011111011101101111001010000000011000001100111110010010000122122112221122122111222111111122111211212221221112122122211222221111221111111111111111", "positions_angstrom": [[1.531, 2.594, 9.472], [1.599, 8.028, 9.204], [0.545, 3.571, 8.652], [2.34, 3.644, 11.798], [10.006, 4.079, 9.827], [0.112, 5.857, 11.54], [6.549, 2.961, 10.971], [4.433, 6.752, 5.066], [5.133, 9.379, 5.561], [7.509, 10.078, 9.498], [4.88, 5.576, 9.299], [9.662, 6.864, 10.746], [5.977, 6.816, 12.977], [8.955, 9.348, 6.702], [5.273, 9.88, 12.214], [5.259, 4.156, 5.121], [0.69, 8.556, 13.925], [4.405, 7.176, 13.137], [6.633, 2.164, 14.578], [6.11, 1.79, 9.943], [9.618, 8.642, 14.221], [8.358, 6.497, 7.956], [5.302, 2.231, 13.634], [2.066, 0.925, 11.372], [5.587, 3.099, 12.246], [4.256, 7.725, 7.503], [8.616, 6.374, 9.545], [1.008, 9.402, 12.591], [6.817, 6.023, 7.879], [8.053, 2.989, 11.652], [8.644, 7.614, 11.724], [4.19, 8.72, 12.587], [6.019, 0.26, 9.358], [9.848, 2.943, 7.678], [9.446, 10.3, 7.916], [4.868, 0.742, 13.068], [4.066, 5.213, 5.5], [1.572, 2.435, 11.129], [5.896, 3.523, 7.532], [5.955, 1.586, 5.606], [10.474, 4.151, 5.389], [6.244, 3.152, 5.986], [1.408, 8.662, 7.739], [2.59, 8.597, 5.498], [10.284, 9.016, 5.776], [8.441, 7.936, 7.276], [9.359, 2.861, 10.693], [10.232, 10.248, 10.467], [6.064, 0.06, 6.22], [7.864, 3.404, 5.799], [1.165, 8.214, 6.206], [2.559, 4.74, 5.052], [1.379, 4.453, 7.555], [8.896, 1.728, 9.658], [0.017, 2.402, 11.72], [1.242, 4.994, 6.003], [0.971, 6.608, 6.035], [2.534, 6.694, 9.128], [1.218, 10.053, 11.153], [9.05, 0.148, 9.426], [5.178, 10.012, 10.55], [6.783, 4.232, 9.975], [9.262, 3.897, 6.464], [3.867, 6.323, 8.292], [4.072, 2.935, 14.438], [5.434, 0.229, 7.72], [4.122, 8.143, 5.905], [0.138, 7.694, 9.749], [6.134, 4.733, 8.593], [9.126, 5.378, 7.106], [7.634, 10.082, 6.063], [3.843, 5.244, 7.098], [5.564, 4.947, 18.684], [5.559, 7.583, 21.132], [5.558, 10.306, 20.938], [9.011, 4.857, 18.815], [9.059, 7.582, 21.13], [7.311, 5.096, 22.893], [7.801, 7.889, 13.602], [7.28, 6.14, 19.303], [9.061, 10.306, 20.938], [0.308, 2.656, 22.943], [9.059, 3.803, 22.52], [10.36, 7.706, 17.724], [9.642, 5.256, 15.274], [3.808, 5.097, 22.893], [9.057, 2.332, 21.13], [2.369, 7.149, 15.736], [3.808, 7.905, 22.945], [7.308, 2.655, 22.948], [9.207, 0.103, 18.645], [0.299, 1.305, 19.314], [7.086, 8.167, 15.561], [9.06, 9.052, 22.522], [0.309, 7.905, 22.944], [0.31, 10.347, 22.895], [0.226, 6.433, 19.256], [2.18, 5.532, 18.611], [8.282, 5.994, 14.167], [5.641, 6.216, 17.237], [8.572, 8.669, 18.273], [8.713, 1.068, 17.009], [8.716, 3.612, 15.846], [0.308, 5.097, 22.893], [2.059, 3.802, 22.519], [7.25, 2.444, 16.643], [5.584, 8.955, 18.111], [4.087, 7.144, 14.744], [7.309, 10.345, 22.895], [3.659, 1.052, 19.264], [2.263, 2.038, 16.842], [9.06, 5.056, 20.935], [8.82, 6.124, 17.271], [2.06, 10.305, 20.938], [5.559, 5.057, 20.937], [5.559, 2.332, 21.132], [7.327, 0.883, 19.326], [5.559, 3.803, 22.52], [7.308, 6.468, 21.419], [3.927, 6.195, 19.346], [2.69, 5.172, 16.514], [2.092, 7.446, 17.738], [2.059, 2.331, 21.13], [7.483, 3.658, 18.431], [3.809, 2.656, 22.946], [3.808, 1.216, 21.421], [6.954, 7.664, 17.453], [7.309, 7.904, 22.947], [2.058, 5.056, 20.936], [2.059, 9.052, 22.52], [0.376, 6.671, 16.087], [5.499, 3.738, 16.871], [0.308, 6.467, 21.419], [5.56, 9.053, 22.522], [0.307, 1.217, 21.42], [2.058, 7.583, 21.128], [3.809, 10.346, 22.896], [5.737, 1.079, 16.981], [0.635, 3.988, 18.59], [1.946, 2.346, 18.782], [1.371, 7.054, 13.795], [7.308, 1.217, 21.421], [3.808, 6.468, 21.419], [5.511, 0.277, 18.737], [0.378, 9.604, 17.929], [3.443, 6.108, 12.38], [3.45, 3.802, 18.596], [2.174, 9.151, 10.201], [0.806, 0.436, 16.102], [6.052, 5.557, 15.038], [3.632, 3.384, 16.333], [0.52, 4.44, 14.091], [6.718, 9.488, 12.817], [2.454, 9.246, 19.036], [5.822, 10.073, 15.251], [1.625, 5.313, 12.671], [1.6, 9.03, 15.208], [6.571, 6.714, 10.799], [8.922, 2.55, 13.743]]}, "structure_after_r2SCAN": {"cell_angstrom": [10.5, 10.5, 28.0], "elements": "O Si Si O O O Si O O O O Si O Si Si O Si Si O O O Si Si O O O O O O O O O Si O O O Si Si O O O Si O O O O Si O Si O Si O O O O Si O O Si Si O O Si Si O O Si O Si O O O Hf O O Hf O O Hf O O O Hf Hf Hf O O Hf O O Hf O O Hf O O O Hf O O O O O O Hf Hf O O O O O O O O O O O Hf Hf O O O O O O Hf Hf O O Hf O O Hf Hf Hf O O O O Hf O Hf Hf Hf O O O O Na Na Sn O O Na Na Sn O Na Na", "tags": "110111100111101011111011101101111001010000000011000001100111110010010000122122112221122122111222111111122111211212221221112122122211222221111221111111111111111", "positions_angstrom": [[1.528, 2.579, 9.443], [1.604, 8.027, 9.2], [0.545, 3.571, 8.652], [2.339, 3.676, 11.725], [10.014, 4.076, 9.829], [0.076, 5.856, 11.506], [6.563, 2.963, 10.947], [4.433, 6.752, 5.066], [5.133, 9.379, 5.561], [7.516, 10.088, 9.494], [4.878, 5.567, 9.296], [9.654, 6.886, 10.721], [5.947, 6.851, 12.893], [8.955, 9.348, 6.702], [5.231, 9.891, 12.153], [5.259, 4.156, 5.121], [0.666, 8.58, 13.869], [4.371, 7.192, 13.06], [6.559, 2.138, 14.48], [6.124, 1.787, 9.928], [9.59, 8.683, 14.155], [8.358, 6.497, 7.956], [5.239, 2.242, 13.54], [2.111, 0.939, 11.323], [5.563, 3.136, 12.181], [4.256, 7.725, 7.503], [8.622, 6.363, 9.534], [0.997, 9.489, 12.581], [6.817, 6.023, 7.879], [8.059, 2.981, 11.648], [8.637, 7.671, 11.664], [4.148, 8.74, 12.532], [6.025, 0.262, 9.342], [9.848, 2.943, 7.678], [9.446, 10.3, 7.916], [4.802, 0.77, 12.95], [4.066, 5.213, 5.5], [1.588, 2.439, 11.099], [5.896, 3.523, 7.532], [5.955, 1.586, 5.606], [10.474, 4.151, 5.389], [6.244, 3.152, 5.986], [1.408, 8.662, 7.739], [2.59, 8.597, 5.498], [10.284, 9.016, 5.776], [8.441, 7.936, 7.276], [9.372, 2.857, 10.696], [10.261, 10.261, 10.435], [6.064, 0.06, 6.22], [7.864, 3.404, 5.799], [1.165, 8.214, 6.206], [2.559, 4.74, 5.052], [1.379, 4.453, 7.555], [8.901, 1.733, 9.655], [0.037, 2.382, 11.706], [1.242, 4.994, 6.003], [0.971, 6.608, 6.035], [2.53, 6.688, 9.118], [1.243, 10.078, 11.128], [9.058, 0.155, 9.424], [5.16, 10.001, 10.492], [6.81, 4.232, 9.956], [9.262, 3.897, 6.464], [3.867, 6.323, 8.292], [4.007, 2.967, 14.314], [5.434, 0.229, 7.72], [4.122, 8.143, 5.905], [0.138, 7.7, 9.726], [6.134, 4.733, 8.593], [9.126, 5.378, 7.106], [7.634, 10.082, 6.063], [3.843, 5.244, 7.098], [5.47, 4.883, 18.521], [5.453, 7.51, 20.951], [5.452, 10.233, 20.758], [8.943, 4.791, 18.645], [8.952, 7.509, 20.95], [7.204, 5.023, 22.712], [7.777, 7.908, 13.543], [7.181, 6.095, 19.122], [8.955, 10.232, 20.758], [0.202, 2.582, 22.762], [8.953, 3.73, 22.339], [10.266, 7.656, 17.557], [9.573, 5.202, 15.15], [3.702, 5.024, 22.713], [8.951, 2.259, 20.95], [2.313, 7.108, 15.635], [3.702, 7.832, 22.765], [7.202, 2.582, 22.768], [9.098, 0.028, 18.487], [0.183, 1.242, 19.139], [7.05, 8.141, 15.463], [8.954, 8.979, 22.341], [0.203, 7.831, 22.764], [0.204, 10.274, 22.715], [0.108, 6.368, 19.09], [2.069, 5.474, 18.475], [8.272, 5.993, 14.014], [5.582, 6.116, 17.045], [8.479, 8.597, 18.139], [8.643, 0.987, 16.829], [8.622, 3.564, 15.715], [0.202, 5.024, 22.713], [1.953, 3.729, 22.339], [7.174, 2.375, 16.551], [5.463, 8.862, 17.966], [4.044, 7.13, 14.658], [7.202, 10.272, 22.715], [3.549, 0.985, 19.071], [2.136, 1.983, 16.663], [8.954, 4.983, 20.755], [8.748, 6.056, 17.095], [1.954, 10.232, 20.758], [5.453, 4.984, 20.756], [5.453, 2.258, 20.952], [7.217, 0.823, 19.136], [5.453, 3.73, 22.34], [7.202, 6.394, 21.239], [3.833, 6.122, 19.162], [2.595, 5.124, 16.369], [1.982, 7.389, 17.616], [1.953, 2.258, 20.95], [7.404, 3.596, 18.295], [3.703, 2.582, 22.765], [3.702, 1.143, 21.241], [6.856, 7.589, 17.341], [7.203, 7.831, 22.766], [1.952, 4.983, 20.756], [1.953, 8.979, 22.34], [0.302, 6.647, 15.914], [5.381, 3.612, 16.795], [0.202, 6.394, 21.238], [5.454, 8.98, 22.341], [0.201, 1.143, 21.24], [1.952, 7.51, 20.948], [3.703, 10.273, 22.716], [5.67, 0.979, 16.817], [0.508, 3.928, 18.419], [1.832, 2.269, 18.606], [1.353, 7.095, 13.668], [7.202, 1.144, 21.241], [3.702, 6.394, 21.238], [5.4, 0.19, 18.566], [0.276, 9.549, 17.771], [3.42, 6.13, 12.278], [3.306, 3.735, 18.443], [2.187, 9.14, 10.2], [0.616, 0.41, 15.948], [6.024, 5.495, 14.865], [3.52, 3.334, 16.206], [0.538, 4.438, 14.02], [6.674, 9.524, 12.777], [2.346, 9.232, 18.823], [5.805, 10.046, 15.102], [1.616, 5.329, 12.606], [1.563, 9.012, 15.168], [6.596, 6.642, 10.787], [8.848, 2.388, 13.721]]}, "run_times": ["melt and quench of 2 cells with the learned potential PET-MAD, 64 runs (159 atoms): 3,221 to 5,228 s each on 4 vCPUs (AMD EPYC, Intel Xeon).", "r²SCAN relaxation, 124 runs (159 atoms): 97 to 925 s each on 16 vCPUs (AMD EPYC, Intel Xeon).", "HSE06 single point, 4 runs (159 atoms): 355 to 766 s each on 16 vCPUs (AMD EPYC, Intel Xeon)."]}